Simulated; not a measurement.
{"formula": "SrAl2O4", "space_group": "P6_3", "property": "point defect", "of": {"defect": "La on Sr's site", "site": ["Sr", "2a", 0, 0, 0]}, "method": {"name": "HSE06 supercell at one k-point, with the atoms held where r²SCAN left them after a search in PBEsol, and corrected for its size", "program": "VASP 6.6.1, with our DFT code for the band gap and the permittivities, and pydefect 0.10.1 for the correction"}, "notes": ["The remaining notes are on the crystal's structure and ground state.", "A real form can lie above another if it is made at high pressure or temperature. DFT can also misrank two forms, as r²SCAN puts rutile above anatase, and hcp Co above bcc.", "The gap in r²SCAN is typically 20 to 30% too narrow, by our tests."], "caution": "Some of these results are doubtful; see the notes after them.", "values": {"stable_charges": null, "transition_levels": null}, "structure": {"cell": {"a": 8.905, "c": 8.401}, "sites": [["Sr", "2a", 0, 0, 0], ["Sr", "2b", "1/3", "2/3", 0.0163], ["Sr", "2b", "1/3", "2/3", 0.478], ["Al", "6c", 0.016, 0.3391, 0.3122], ["Al", "6c", 0.0201, 0.3364, 0.7045], ["O", "6c", 0.0935, 0.5514, 0.2397], ["O", "6c", 0.0948, 0.3677, 0.5079], ["O", "6c", 0.1113, 0.231, 0.2202], ["O", "6c", 0.2081, 0.418, 0.8214]], "relaxed_in": "r²SCAN", "starting_structure": "a calculated one from the Materials Project"}, "ground_state": {"method": "r²SCAN", "program": "our DFT code", "energy_above_hull_meV_per_atom": 7, "magnetic_order": "none"}, "notes_on_the_results": {"notes": ["Charges from +1 to −1 were calculated, in a supercell of 126 atoms whose images lie 12.2 Å apart. There, at one mean-value k-point, away from Γ, VASP relaxed 13 defect structures with PBEsol, and then, with r²SCAN, the best at each charge that the defect held. A relaxation stops, often at its first step in the second functional, once it is predicted to gain under 4 meV more in the first or 8 meV in the second, and that gain is counted. One that runs out of steps may have up to 50 meV left. The size correction (after Kumagai and Oba) uses a static permittivity of 10.0 to 10.1 by axis. Of three sites it is on the one that is lowest at a charge of +1, by 0.03 and 0.10 eV in PBEsol. Its other charges were started only there, and on another site its levels may differ.", "VASP then ran HSE06 on two of the defect's structures and on the perfect cell, with the atoms held. Those are the states that were stable in r²SCAN or might become so, with any other spin that lay lowest in PBEsol but that neither of the two could hold, and the hybrid hasn't tested any other charge. The valence-band top is the perfect cell's highest level, moved by r²SCAN's step from its k-point to the true top, and the gap of 5.8 eV is HSE06's by our DFT code.", "Its levels in HSE06 aren't settled, since not every run finished soundly.", "Counting from the valence-band top, the study from r²SCAN's energies, in the same gap, has (+1/0) at 4.32 eV. That study's energy at a charge of 0 isn't plain r²SCAN's, whose self-interaction tends to spread a carrier. The trapped electron's energy is taken from its orbital, as calculated in the same structure without that carrier. Not all of that study's levels are settled.", "These further numbers aren't settled. HSE06 has only a state at a charge of +1, and so no level.", "The remaining notes are on the crystal's structure and ground state.", "The crystal lies 7 meV per atom above another structure of this formula, a measured one (COD 2002284) in space group P2_1."], "on_the_method": {"known_error": "Twenty donors' levels were 0.13 eV from measured ones on average, but the eight deeper than 0.1 eV were 0.3 off and the worst 1.2."}}, "run_times": {"this_property": ["Our DFT code, r²SCAN single point (42 atoms, 3×3×3 k-mesh): 24 s on 4 vCPUs (AMD EPYC).", "Our DFT code, HSE06 single point (42 atoms, 3×3×3 k-mesh): 2.6 min on 16 vCPUs (AMD EPYC).", "Our DFT code, r²SCAN single point with band energies (42 atoms, 4×4×4 k-mesh, bands at 4 k-points): 15 s on 16 vCPUs (AMD EPYC).", "Our DFT code, r²SCAN DFPT Γ-point phonons, permittivity and Born charges with their ground state (42 atoms, 3×3×3 k-mesh, further k-points of its own for the field's response): 3.4 min on 16 vCPUs (AMD EPYC).", "pydefect, finite-size charge corrections, 20 runs: 2 to 7 s each on 4 vCPUs (AMD EPYC), summing to 75 s.", "Its runs, timed or not, include those on the perfect crystal, and the semilocal search for the defect's structures."]}}